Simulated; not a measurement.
{"material": "amorphous As₂₉In₁₇Se₅₄", "nominal_atomic_percent": {"As": 29.0, "In": 17.0, "Se": 54.0}, "how_its_cells_were_made": "A learned potential (a NEP) cooled 6 melts of about 100 atoms (starting temperature 1200 K) at 0.7 K/ps, under 0.3 GPa, and another, PET-MAD, annealed them. VASP, in r²SCAN+rVV10 without spin, then relaxed each glass's atoms and volume at 0 K. The melts were cooled under a load, which was chosen to bring six trial glasses near their measured densities. So fast a quench leaves more disorder than a real glass has, and the composition may really crystallise or unmix.", "cell": "Number 1 of 6. One cell's values scatter about the glass's.", "atoms_in_the_cell": {"As": 29, "In": 17, "Se": 54}, "structure": {"method": "A learned potential's quench, last relaxed in r²SCAN+rVV10 by our DFT code.", "cubic_cell_side_angstrom": 14.134, "positions_angstrom": {"As": [[3.03, 5.41, 5.06], [9.81, 7.05, 12.67], [12.8, 6.2, 7.65], [3.05, 3.79, 11.25], [9.0, 8.24, 10.62], [0.18, 8.77, 0.33], [11.27, 6.71, 2.22], [2.54, 0.77, 9.37], [0.31, 2.9, 8.62], [12.27, 7.23, 9.87], [0.66, 5.28, 8.78], [9.27, 11.92, 1.73], [1.84, 1.16, 0.63], [12.09, 12.82, 11.62], [1.94, 13.53, 2.44], [5.36, 11.86, 3.5], [6.04, 2.49, 4.16], [13.24, 8.94, 6.15], [3.6, 4.17, 13.68], [12.01, 2.51, 8.61], [0.93, 2.49, 6.22], [12.69, 8.41, 3.67], [11.99, 1.15, 6.45], [10.11, 8.14, 6.09], [8.9, 0.16, 9.97], [8.6, 8.79, 13.94], [3.8, 10.27, 2.38], [1.65, 12.76, 10.46], [13.94, 5.78, 11.1]], "In": [[4.97, 6.97, 1.77], [7.11, 4.18, 0.71], [4.76, 11.88, 9.3], [3.82, 0.01, 5.91], [10.72, 11.8, 5.38], [1.27, 5.37, 2.04], [9.29, 1.03, 13.75], [5.7, 9.28, 6.04], [12.45, 13.93, 1.52], [3.53, 9.94, 12.75], [2.08, 8.76, 8.74], [8.45, 1.71, 6.64], [12.21, 11.08, 8.59], [8.39, 5.27, 4.25], [12.94, 3.03, 13.93], [5.64, 8.01, 9.6], [6.37, 2.4, 11.7]], "Se": [[7.61, 9.77, 11.95], [12.48, 3.93, 11.55], [6.59, 10.28, 8.55], [10.8, 0.81, 11.52], [10.4, 13.68, 7.34], [7.62, 6.45, 2.03], [13.42, 13.36, 9.54], [1.38, 8.56, 6.19], [4.78, 0.24, 8.47], [8.6, 3.44, 12.8], [3.88, 11.54, 5.39], [10.41, 9.33, 3.91], [3.85, 4.68, 2.83], [11.03, 2.04, 1.29], [13.73, 9.17, 9.92], [10.04, 13.4, 3.47], [3.37, 7.98, 11.0], [4.23, 12.25, 11.79], [6.8, 4.0, 5.94], [11.03, 4.63, 8.11], [12.9, 5.75, 0.83], [5.11, 3.97, 10.11], [13.29, 11.4, 6.07], [6.62, 0.39, 5.25], [14.07, 0.44, 13.5], [11.03, 5.28, 4.09], [1.21, 10.74, 13.59], [8.48, 2.37, 9.15], [7.08, 14.04, 11.47], [10.44, 2.31, 5.1], [7.9, 7.33, 6.1], [2.12, 7.31, 0.52], [14.02, 9.94, 2.47], [0.54, 2.82, 1.81], [7.18, 10.59, 4.34], [4.28, 7.48, 7.44], [3.12, 1.41, 11.66], [13.98, 13.8, 3.55], [5.28, 9.58, 0.56], [3.31, 1.04, 3.51], [0.69, 5.47, 4.57], [1.28, 0.16, 6.71], [7.74, 13.4, 0.66], [9.83, 10.19, 7.36], [2.25, 11.44, 8.47], [5.25, 5.9, 13.44], [8.03, 2.74, 2.8], [5.17, 2.39, 0.03], [3.17, 3.37, 6.48], [4.06, 8.36, 3.81], [7.48, 6.4, 10.3], [10.55, 11.36, 10.62], [11.21, 12.04, 0.27], [10.97, 8.93, 13.58]]}}, "density": {"method": "The volume that VASP's r²SCAN+rVV10 gave after the learned potential's quench.", "known_error": "It was about 4% under the measured density in 32 chalcogenide glasses and films.", "g_per_cm3": 4.93}, "thermal_conductivity": {"method": "Calculated by the harmonic theory of Allen and Feldman, in r²SCAN+rVV10 without spin, by our plane-wave PAW DFT code. That relaxed the cell's atoms again at its volume, to 0.003 eV/Å, and found its force constants by perturbation theory, at 300 eV and Γ. They were interpolated to 4×4×4 wavevectors, with the long-ranged forces of the Born charges. A mode's diffusivity sums its couplings to the others by the heat flux, and we gave that sum's delta function a Gaussian's standard deviation of 0.4 meV, which is four spacings of the lower half of the modes. The modes have Bose–Einstein statistics, and the structure is frozen at every temperature. Anharmonicity, the long free paths of sound waves, any electrons' heat and a film's interfaces are left out.", "known_error": "It usually reads low, and it failed its check on changes. For about 35 chalcogenide glasses and films at room temperature, it gave a median of about 0.75 of the measured value, and 0.6 to 1.15 for eight in ten. Most bulk selenides read about 0.7, as did Ge₂Sb₂Te₅, the best-measured film, while one laboratory's films and two Te-rich glasses mostly read high. It followed the changes among bulk Ge–Ga–Se glasses, but among like tellurides it did worse than assuming none. Other temperatures are unchecked, and many such glasses soften or crystallise below 600 K.", "at_300_k_w_per_m_k": 0.164, "along_x_y_and_z_at_300_k_w_per_m_k": [0.155, 0.16, 0.177], "by_temperature_w_per_m_k": {"100 K": 0.147, "150 K": 0.157, "200 K": 0.161, "250 K": 0.163, "300 K": 0.164, "400 K": 0.165, "500 K": 0.166, "600 K": 0.166}}, "dielectric_response": {"method": "Perturbation theory in r²SCAN+rVV10 by our DFT code, on one shifted k-point, with the ions' part from the harmonic modes at Γ. One soft mode can dominate that part in a cell.", "known_error": "These weren't checked against measurements, and defect levels in a quenched cell's gap can inflate them. In 99 chalcogenide cells the electronic constant was a median 6% above that of a method in VASP, and the static one 9%. In this cell, the program warned that the k-points may be too few for this response.", "electronic_dielectric_constant": 8.94, "static_dielectric_constant": 17.2, "mean_born_charges_e": {"As": 1.26, "In": 3.25, "Se": -1.7}}, "run_times": ["r²SCAN+rVV10 relaxation, perturbation theory with a field and Allen–Feldman sums in our DFT code (100 atoms): 1,236 s on 16 vCPUs (AMD EPYC)."]}